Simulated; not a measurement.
{"material": "amorphous BeGeO₃ on GaN", "family": "amorphous insulators on GaN and silicon carbide", "design": {"channel": "GaN", "host": "Be", "guest": "Ge", "share": 0.5, "nitrogen": 0}, "what": "one cell of amorphous BeGeO₃", "formula": "Be25Ge25O75", "method": "Quenched from the melt with the learned potential PET-MAD, which also gave the vibrations, and relaxed with its cell in r²SCAN (our DFT code). The gap with vibrations is from one snapshot, so its difference from the gap at rest is noisy. A gap is at Γ. It passes over one filled level for every 20 anions, and up to as many empty ones that are spread over fewer than ten atoms. The optical permittivity is from r²SCAN in VASP.", "check_against_measurements": {"summary": "Barriers for holes were compared with 18 photoemission values from three groups, mostly of simple oxides on GaN. A change of insulator within one group's values was 0.63 eV off, against 1.03 eV for predicting no change, but among the metal oxides alone it was hardly better than predicting no change. Barriers for electrons failed the same check (1.6 eV off, no better than no change), and oxynitrides, the interface's own dipole and the other properties are unchecked.", "properties": {"barrier for holes": {"bar": "missed, with an error in a change of 0.63 eV, where 0.5 was allowed and predicting no change gives 1.03", "least_change_taken_as_resolved": "0.65 eV"}}, "failed": {"barrier for electrons": "an error in a change of 1.63 eV, against a bar of 0.50 and 1.60 for predicting no change"}}, "known_limit": "Against 12 measured cases on GaN and SiC, ten of this method's conduction edges were within about 0.8 eV, as often high as low. MgO's was about 3 eV too low, and that of an oxide of Al and Ti 1.5 eV too high. So a change in the barrier for electrons between insulators was no better than predicting none.", "caveats": ["By our own rule, a cell is partly crystallised if its cations' strongest Bragg peak is over half a perfect crystal's. Glassy ones have 0.15 to 0.4 of it, and some lie between.", "The hybrid's gaps of these glasses can miss those of real films by about 2 eV either way. Silica's is 9.9 eV against a measured 8.9 (Afanas'ev and Stesmans, 2000), and MgO's barriers on GaN are 2.3 eV for holes and 0.1 for electrons, against a measured 1.2 and 2.8 (Supardan and colleagues, 2019)."], "quench_ps": 15.3, "partly_crystallised": false, "density_g_cm3": 3.39, "optical_permittivity_zz": 2.641, "gap_ev": {"r2scan": 3.899, "hse06": 5.111, "dielectric_dependent_pbe0": 7.242, "dielectric_dependent_pbe0_with_vibrations": 6.95}, "cations": {"Be": {"anions_around": 3.64, "median_bond_angstrom": 1.613}, "Ge": {"anions_around": 4.12, "median_bond_angstrom": 1.763}}, "largest_force_left_ev_angstrom": 0.054, "structure_from_learned_potential": {"lattice_angstrom": [[11.663, 0.0, 0.0], [0.0, 11.663, 0.0], [0.0, 0.0, 11.663]], "sites_fractional": [["O", 0.3984, 0.9143, 0.9894], ["O", 0.2042, 0.2565, 0.0433], ["Ge", 0.6572, 0.1801, 0.6703], ["O", 0.9811, 0.4632, 0.8944], ["Ge", 0.9015, 0.3371, 0.9038], ["O", 0.2478, 0.0832, 0.4222], ["O", 0.9693, 0.2534, 0.0096], ["Be", 0.163, 0.8507, 0.4778], ["Be", 0.1387, 0.6521, 0.6178], ["O", 0.9164, 0.2645, 0.7743], ["O", 0.7138, 0.7187, 0.0246], ["O", 0.3329, 0.6785, 0.9175], ["Ge", 0.239, 0.2707, 0.1834], ["Be", 0.8621, 0.3373, 0.6636], ["O", 0.4645, 0.9912, 0.431], ["Be", 0.7787, 0.5672, 0.7212], ["O", 0.0586, 0.9273, 0.1596], ["Ge", 0.4525, 0.9704, 0.2824], ["O", 0.7355, 0.6224, 0.5964], ["Be", 0.9076, 0.1301, 0.041], ["O", 0.554, 0.5366, 0.9762], ["O", 0.8186, 0.6824, 0.8093], ["O", 0.6683, 0.5094, 0.7814], ["Be", 0.3208, 0.0015, 0.0722], ["O", 0.0928, 0.3364, 0.6935], ["O", 0.7691, 0.2304, 0.3593], ["Be", 0.9544, 0.1546, 0.5375], ["O", 0.7479, 0.0874, 0.7484], ["O", 0.8637, 0.0496, 0.515], ["O", 0.7419, 0.0007, 0.314], ["O", 0.471, 0.675, 0.098], ["Be", 0.7031, 0.3846, 0.7946], ["Ge", 0.4031, 0.5644, 0.9947], ["O", 0.8331, 0.8912, 0.115], ["O", 0.7246, 0.3164, 0.6816], ["O", 0.7492, 0.3445, 0.92], ["Be", 0.0759, 0.9805, 0.0414], ["Ge", 0.0391, 0.6438, 0.3961], ["O", 0.7513, 0.7402, 0.2575], ["O", 0.3141, 0.4161, 0.6214], ["Be", 0.4195, 0.1381, 0.7311], ["O", 0.2565, 0.7818, 0.1427], ["Ge", 0.9568, 0.7569, 0.8105], ["Ge", 0.1733, 0.3847, 0.5762], ["O", 0.0265, 0.12, 0.6511], ["O", 0.5049, 0.7259, 0.572], ["Ge", 0.0393, 0.4924, 0.7516], ["O", 0.639, 0.1254, 0.5307], ["Ge", 0.3457, 0.0216, 0.515], ["O", 0.1841, 0.5023, 0.8177], ["Be", 0.696, 0.2503, 0.0079], ["O", 0.3517, 0.1134, 0.6244], ["Be", 0.8988, 0.9043, 0.9872], ["Ge", 0.0439, 0.9728, 0.6751], ["O", 0.9233, 0.1151, 0.1897], ["O", 0.5572, 0.7409, 0.9001], ["O", 0.1209, 0.1808, 0.8526], ["O", 0.5305, 0.2031, 0.7402], ["O", 0.0504, 0.5014, 0.3925], ["O", 0.282, 0.6562, 0.6568], ["O", 0.4683, 0.8216, 0.275], ["Ge", 0.8657, 0.3365, 0.4062], ["Be", 0.2186, 0.0248, 0.3033], ["O", 0.9085, 0.2828, 0.544], ["O", 0.1971, 0.4031, 0.2452], ["O", 0.9261, 0.8967, 0.3517], ["Be", 0.0423, 0.2194, 0.7438], ["Ge", 0.1361, 0.8192, 0.2232], ["O", 0.893, 0.6767, 0.4439], ["O", 0.0664, 0.9311, 0.5322], ["O", 0.4027, 0.1101, 0.0425], ["Ge", 0.654, 0.7507, 0.5993], ["Ge", 0.4164, 0.8012, 0.8975], ["O", 0.6642, 0.8244, 0.727], ["Be", 0.0062, 0.181, 0.2825], ["Be", 0.766, 0.7763, 0.1331], ["Be", 0.5894, 0.6631, 0.0219], ["O", 0.9774, 0.799, 0.9491], ["O", 0.8871, 0.4773, 0.691], ["O", 0.1253, 0.7183, 0.4977], ["O", 0.7709, 0.1361, 0.9963], ["Ge", 0.3052, 0.5167, 0.7353], ["O", 0.981, 0.315, 0.3073], ["O", 0.3843, 0.259, 0.2221], ["Be", 0.9744, 0.992, 0.4496], ["Ge", 0.3792, 0.72, 0.2091], ["O", 0.1518, 0.1664, 0.2611], ["Be", 0.101, 0.239, 0.9738], ["Ge", 0.7474, 0.0993, 0.4301], ["O", 0.3179, 0.0009, 0.2133], ["O", 0.5908, 0.2661, 0.0773], ["O", 0.7819, 0.9072, 0.9043], ["Ge", 0.7069, 0.7765, 0.8702], ["O", 0.5461, 0.0708, 0.2246], ["O", 0.0448, 0.6609, 0.7338], ["O", 0.5738, 0.0173, 0.9069], ["O", 0.1593, 0.3088, 0.4502], ["O", 0.3957, 0.8517, 0.7573], ["O", 0.9658, 0.0228, 0.9849], ["O", 0.3236, 0.6033, 0.28], ["O", 0.7107, 0.832, 0.4857], ["Be", 0.2809, 0.5032, 0.2043], ["Be", 0.557, 0.5204, 0.845], ["Be", 0.0956, 0.3916, 0.3384], ["O", 0.3179, 0.4831, 0.0787], ["Ge", 0.8703, 0.9807, 0.2281], ["O", 0.1065, 0.5214, 0.6019], ["O", 0.1993, 0.009, 0.0016], ["O", 0.0513, 0.7014, 0.2588], ["O", 0.1634, 0.9575, 0.7648], ["O", 0.2946, 0.8728, 0.5463], ["O", 0.4259, 0.5025, 0.8202], ["O", 0.1802, 0.8929, 0.348], ["Be", 0.1509, 0.1761, 0.4098], ["Be", 0.4497, 0.0401, 0.9371], ["O", 0.9387, 0.8778, 0.7205], ["O", 0.8011, 0.4651, 0.4282], ["Be", 0.812, 0.5723, 0.4958], ["Ge", 0.8093, 0.793, 0.3802], ["Ge", 0.714, 0.0439, 0.8867], ["Ge", 0.3769, 0.7743, 0.6321], ["Ge", 0.4874, 0.1839, 0.14], ["Ge", 0.2144, 0.0629, 0.8603], ["O", 0.3596, 0.0867, 0.8384], ["O", 0.0226, 0.1209, 0.4129]]}, "structure_after_r2scan": {"lattice_angstrom": [[11.567, -0.075, 0.096], [-0.075, 11.625, -0.142], [0.096, -0.142, 11.811]], "sites_fractional": [["O", 0.3955, 0.9114, 0.9855], ["O", 0.2035, 0.2526, 0.0472], ["Ge", 0.6585, 0.183, 0.6839], ["O", 0.0008, 0.4611, 0.8969], ["Ge", 0.9109, 0.3396, 0.9078], ["O", 0.2458, 0.0822, 0.4217], ["O", 0.9706, 0.2535, 0.0126], ["Be", 0.1619, 0.8513, 0.4733], ["Be", 0.138, 0.6534, 0.6119], ["O", 0.9221, 0.2653, 0.7785], ["O", 0.7112, 0.7106, 0.0235], ["O", 0.3279, 0.6757, 0.9204], ["Ge", 0.2372, 0.2666, 0.1855], ["Be", 0.8666, 0.3391, 0.6725], ["O", 0.4673, 0.008, 0.4189], ["Be", 0.7862, 0.569, 0.7263], ["O", 0.0626, 0.9176, 0.1544], ["Ge", 0.4543, 0.9747, 0.2741], ["O", 0.7384, 0.6208, 0.6018], ["Be", 0.9057, 0.1307, 0.0456], ["O", 0.5262, 0.5311, 0.9569], ["O", 0.8246, 0.6851, 0.8109], ["O", 0.6782, 0.5169, 0.7947], ["Be", 0.3182, 0.0005, 0.0676], ["O", 0.1015, 0.3356, 0.6942], ["O", 0.7623, 0.2253, 0.373], ["Be", 0.9532, 0.1537, 0.5406], ["O", 0.7504, 0.0895, 0.7555], ["O", 0.8604, 0.0473, 0.5188], ["O", 0.727, 0.9985, 0.3241], ["O", 0.4732, 0.6677, 0.1052], ["Be", 0.7086, 0.3925, 0.8087], ["Ge", 0.3882, 0.5723, 0.0088], ["O", 0.8235, 0.8904, 0.1181], ["O", 0.7275, 0.3195, 0.6959], ["O", 0.7579, 0.3504, 0.9281], ["Be", 0.0744, 0.9709, 0.0388], ["Ge", 0.0382, 0.6416, 0.3936], ["O", 0.7485, 0.7351, 0.2566], ["O", 0.3181, 0.4214, 0.6005], ["Be", 0.4198, 0.1381, 0.7321], ["O", 0.262, 0.7706, 0.1463], ["Ge", 0.9628, 0.7612, 0.8115], ["Ge", 0.1742, 0.3845, 0.5729], ["O", 0.0277, 0.12, 0.65], ["O", 0.5088, 0.7388, 0.5611], ["Ge", 0.0515, 0.4942, 0.7538], ["O", 0.6351, 0.1227, 0.5476], ["Ge", 0.3493, 0.0281, 0.5098], ["O", 0.2049, 0.5064, 0.8049], ["Be", 0.7002, 0.2553, 0.0096], ["O", 0.3585, 0.1183, 0.6215], ["Be", 0.8949, 0.9051, 0.9922], ["Ge", 0.0422, 0.9723, 0.6705], ["O", 0.9161, 0.1118, 0.1953], ["O", 0.5556, 0.7406, 0.9051], ["O", 0.1227, 0.1793, 0.8528], ["O", 0.5298, 0.2055, 0.753], ["O", 0.05, 0.4992, 0.396], ["O", 0.2781, 0.6644, 0.6398], ["O", 0.4718, 0.8251, 0.2759], ["Ge", 0.8626, 0.3322, 0.4154], ["Be", 0.2184, 0.0214, 0.3023], ["O", 0.9077, 0.2819, 0.5503], ["O", 0.1956, 0.3982, 0.252], ["O", 0.9188, 0.8982, 0.3477], ["Be", 0.0475, 0.2198, 0.744], ["Ge", 0.137, 0.8137, 0.2201], ["O", 0.8901, 0.6738, 0.4395], ["O", 0.0624, 0.9294, 0.5281], ["O", 0.3999, 0.1106, 0.0367], ["Ge", 0.6563, 0.7489, 0.6026], ["Ge", 0.4138, 0.7975, 0.8925], ["O", 0.6624, 0.8187, 0.7326], ["Be", 0.0021, 0.1761, 0.2862], ["Be", 0.7605, 0.7705, 0.1331], ["Be", 0.5839, 0.6576, 0.0157], ["O", 0.9809, 0.8055, 0.9493], ["O", 0.8939, 0.4775, 0.7018], ["O", 0.1225, 0.7188, 0.4945], ["O", 0.7699, 0.1379, 0.9993], ["Ge", 0.3183, 0.5287, 0.71], ["O", 0.9762, 0.3102, 0.3131], ["O", 0.3842, 0.2576, 0.2193], ["Be", 0.9702, 0.9899, 0.448], ["Ge", 0.3822, 0.7175, 0.219], ["O", 0.1497, 0.1618, 0.2623], ["Be", 0.1021, 0.2345, 0.976], ["Ge", 0.7401, 0.0954, 0.4429], ["O", 0.3174, 0.9995, 0.209], ["O", 0.5907, 0.2716, 0.0748], ["O", 0.7805, 0.9066, 0.9089], ["Ge", 0.7076, 0.7734, 0.8722], ["O", 0.549, 0.0692, 0.2071], ["O", 0.0533, 0.6638, 0.7374], ["O", 0.5729, 0.0136, 0.9055], ["O", 0.1545, 0.3057, 0.4495], ["O", 0.3956, 0.847, 0.7557], ["O", 0.9642, 0.0226, 0.9919], ["O", 0.3264, 0.6016, 0.2905], ["O", 0.7166, 0.8289, 0.4907], ["Be", 0.2754, 0.5024, 0.2153], ["Be", 0.5519, 0.5361, 0.8265], ["Be", 0.0922, 0.3868, 0.3431], ["O", 0.3008, 0.4884, 0.087], ["Ge", 0.8522, 0.9817, 0.2335], ["O", 0.106, 0.5206, 0.602], ["O", 0.1971, 0.0053, 0.9961], ["O", 0.0508, 0.6958, 0.2579], ["O", 0.1612, 0.9551, 0.7584], ["O", 0.2987, 0.8786, 0.5406], ["O", 0.4574, 0.5571, 0.7439], ["O", 0.1792, 0.89, 0.3447], ["Be", 0.1481, 0.1735, 0.409], ["Be", 0.4475, 0.0374, 0.9325], ["O", 0.9376, 0.8768, 0.7202], ["O", 0.7986, 0.4614, 0.4355], ["Be", 0.8105, 0.5722, 0.4979], ["Ge", 0.8073, 0.7879, 0.3785], ["Ge", 0.7144, 0.0433, 0.8904], ["Ge", 0.3786, 0.7795, 0.6246], ["Ge", 0.487, 0.1845, 0.1326], ["Ge", 0.2124, 0.0583, 0.8576], ["O", 0.3593, 0.0798, 0.8339], ["O", 0.0189, 0.1178, 0.4136]]}, "run_times": ["r²SCAN and HSE06 on the channel's crystal in our DFT code (4 atoms): 11 s on 16 vCPUs (Intel Xeon).", "melt, quench and vibrations of the glass with PET-MAD, 6 runs (125 atoms): 2,132 to 2,856 s each on 4 vCPUs (AMD EPYC).", "r²SCAN relaxation of the glass in our DFT code, 6 runs (125 atoms): 240 to 621 s each on 16 vCPUs (Intel Xeon).", "levels of the glass in our DFT code, once with HSE06 and twice with dielectric-dependent PBE0, 6 runs (125 atoms): 459 to 2,367 s each on 16 vCPUs (Intel Xeon).", "melt and quench of the insulator on the channel with PET-MAD, 10 runs (312 atoms): 1,367 to 1,935 s each on 16 vCPUs (AMD EPYC).", "r²SCAN relaxation of the stack in our DFT code, 10 runs (402 atoms): 409 to 1,261 s each on 16 vCPUs (Intel Xeon)."]}